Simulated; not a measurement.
{"formula": "Pb2MnNpS5", "space_group": "Cmc2_1", "property": "orbital make-up of the electronic states", "method": {"name": "r²SCAN, with Löwdin's projections of the states", "program": "our DFT code", "known_error": "In our tests on 61 crystals, our DFT code and VASP agreed within 0.05 eV on a centre and 1 point on a share nine times in ten, but another choice of orbitals often changes a share by 10 to 60% of itself, and typically moves a centre by 0.1 eV, or by 0.3 for an early metal's d and 0.7 for a metal's p."}, "notes": ["Our DFT code projects the states on free atoms' orbitals, made orthogonal by Löwdin's method, and our own script averages over energy, so counts and shares are approximate.", "A shell's centre is the mean energy of the middle 80% of its filled states, over all its element's atoms, and its marks are the means around their 10% and 90% points. Its count includes its share of the bonds, so a formally empty shell has one too.", "Energies are from the valence-band top, and states are counted down to −12 eV, or −17 for Pb 6s, Pb 6p, Np 6d and S 3p. A shell may have gaps between its marks, so its centre is a mean and needn't be a level. Weight in a distant band can pull a mark far out, and the centre too.", "In reality the 5f states of Np are much changed by spin–orbit coupling and by correlation, which are left out, so their figures are only a rough guide.", "The shares of the highest filled and the lowest empty state are means over any states that are degenerate with them. Those within 0.3 eV can differ, since a flatter band nearby can outweigh that state.", "The rest of the states lies in shells that aren't named, such as most elements' outer s, or in no orbital, as between the atoms. Most metals' empty p shells aren't projected on, so their neighbours' counts and shares take in part of that weight.", "The d shell of Np is wide enough to take in part of the neighbours' states, so its weight in the filled states can be too high.", "These states are calculated without spin–orbit coupling, which would split Pb 6p.", "The remaining notes are on the crystal's structure and ground state.", "A partly filled 5f shell has several states in r²SCAN, and a calculation can end in one that is up to 0.1 eV per atom above the lowest, with another gap and another ranking of the magnetic orders.", "The ground state's moments on neptunium are the spins alone, without the orbital moments that spin–orbit coupling brings. The real moments on neptunium, and their order, may be quite different, or they may vanish.", "r²SCAN puts the filled 5f levels of neptunium too high and the empty ones too low, so the real gap may be much wider than r²SCAN's.", "With spin–orbit coupling a gap in r²SCAN is usually too narrow, so it needn't be nearer the real one than the gap without.", "r²SCAN can choose the wrong magnetic order, or give one to a crystal that really has none."], "caution": "The crystal's structure or ground state is in some doubt; see the notes after the results.", "structure": {"cell": {"a": 4.027, "b": 17.041, "c": 13.007}, "sites": [["Pb", "4a", 0, 0.0825, 0], ["Pb", "4a", 0, 0.1334, 0.3348], ["Mn", "4a", 0, 0.4462, 0.2307], ["Np", "4a", 0, 0.2109, 0.6295], ["S", "4a", 0, 0.0511, 0.6306], ["S", "4a", 0, 0.2793, 0.9917], ["S", "4a", 0, 0.3047, 0.2687], ["S", "4a", 0, 0.3658, 0.6661], ["S", "4a", 0, 0.4938, 0.8932]], "relaxed_in": "r²SCAN", "starting_structure": "a calculated one from the Alexandria database"}, "values": {"filled_shells": {"Pb 6s": {"electrons_per_atom": 1.9, "centre_eV": -6.99, "lower_mark_eV": -9.1, "upper_mark_eV": -1.6}, "Pb 6p": {"electrons_per_atom": 1.4, "centre_eV": null, "lower_mark_eV": null, "upper_mark_eV": -1.2}, "Mn 3d": {"electrons_per_atom": 5.3, "centre_eV": -2.39, "lower_mark_eV": -3.8, "upper_mark_eV": -0.5}, "Np 6d": {"electrons_per_atom": 2.3, "centre_eV": null, "lower_mark_eV": null, "upper_mark_eV": -1.3}, "Np 5f": {"electrons_per_atom": 3.9, "centre_eV": -0.77, "lower_mark_eV": -2.0, "upper_mark_eV": -0.2}, "S 3p": {"electrons_per_atom": 4.7, "centre_eV": -2.27, "lower_mark_eV": -4.1, "upper_mark_eV": -0.7}}, "shares_within_0.3_eV_of_the_valence_band_top_percent": {"S 3p": 42, "Np 5f": 36, "Mn 3d": 13, "Pb 6s": 3, "Pb 6p": 2, "Np 6d": 1, "the rest": 2}, "shares_within_0.3_eV_of_the_conduction_band_bottom_percent": {"Np 5f": 78, "S 3p": 11, "Mn 3d": 3, "Pb 6p": 3, "Np 6d": 2, "the rest": 3}, "shares_of_the_highest_filled_state_percent": {"S 3p": 56, "Np 5f": 15, "Pb 6s": 12, "Mn 3d": 11, "Pb 6p": 2, "Np 6d": 1, "the rest": 2}, "shares_of_the_lowest_empty_state_percent": {"Np 5f": 81, "Np 6d": 6, "S 3p": 5, "Pb 6p": 3, "Mn 3d": 3, "the rest": 3}}, "ground_state": {"method": "r²SCAN", "program": "our DFT code", "energy_above_hull_meV_per_atom": 28, "magnetic_order": "antiferromagnetic"}, "notes_on_the_results": {"notes": ["Part of Pb 6p lies far down, among the s bands, which pull its lower mark down to −12.1 eV, and can pull its centre too, which comes out at −3.93 eV, so neither is given as a value.", "Part of Np 6d lies far down, among the s bands, which pull its lower mark down to −12.2 eV, and can pull its centre too, which comes out at −4.40 eV, so neither is given as a value.", "The remaining notes are on the crystal's structure and ground state.", "In its magnetic order, a distortion shifts atoms by up to 0.02 Å, which is averaged out in the structure that is given.", "The ground state's band edges weren't searched for again with spin–orbit coupling, so its gap with that may be too wide."]}, "run_times": {"this_property": ["Our DFT code, r²SCAN single point with density of states (36 atoms, 36 k-points, 245-point k-mesh for the density of states, spin-polarised): 18 min on 16 vCPUs (Intel Xeon)."]}}